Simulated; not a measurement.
{"film": "amorphous In–Zn oxide (In:Zn = 1:1)", "defect": "one added H", "method": "Plane-wave PAW DFT in VASP 6.6.1, with the potentials In_d, Ga_d_GW, Zn, O and H, at 450 eV, in a periodic amorphous cell of about 72 metal atoms, made self-consistent at the one k-point (¼, ¼, ¼). Each run begins with a rough one in PBEsol, which in a charged cell gives a BRMIX warning, as it starts from neutral atoms. Every run is a single point at a structure that r²SCAN relaxed in our DFT code, in a cell that a learned potential had quenched. A defect's structure is a minimum from a search about one site. It needn't be the lowest there, nor its charge the stable one. The cell has one defect for about 100 O, and a uniform background cancels any charge. Its O are matched to the perfect film's by the least movement, which also names any vacant site, and a distance from the defect is from the nearest of that site and its H. r²SCAN and LAK are meta-GGAs, and HSE06 is a screened hybrid. A quadrupole coupling, as NMR sees it, is C_Q = eQV_zz/h, where V_zz is the largest principal value in size of the electric field gradient at the nucleus, with the atoms at rest and no spin. η is that tensor's asymmetry, from 0 to 1, and near 1 the sign of C_Q means little. Q is 2.85783 for ²H, −25.58 for ¹⁷O, 772 for ¹¹⁵In, 107 for ⁷¹Ga and 122 for ⁶⁷Zn, in mb (Pyykkö, Mol. Phys. 116, 1328, 2018), the last good to 8%. The cores are frozen, so their polarisation is left out. The atoms described are any H, any hydroxyl's O, the nearest metal to any H on metal and, where electrons are trapped, the nearby metal or pair of metals whose spheres gain most s electrons in r²SCAN. Beside an H, those must also match the metals that hold the electrons in our DFT code. If that leaves no O or no metal, the most changed one is added, which is that within 4 Å whose 1s level the defect moves most, up or down. In, Ga and Zn count as bonded to O within 2.65, 2.35 and 2.5 Å, and to H within 2.45, 2.2 and 2.25, and H to O within 1.3.", "film's_making": "The film is modelled by 7 cubic, periodic and stoichiometric cells of 162 atoms, with no surface and no hydrogen of their own. A learned potential cooled each from a melt, at 10 K/ps from 1,900 to 700 K, at no pressure. 5 more of this film's cells were dropped for beginning to crystallise. r²SCAN relaxed the cells to zero pressure, though a cube keeps a shear stress of about 1 GPa, and aged them: it put a vacancy (neutral, and +2) or a proton at each O, or a hydride beside each metal atom, relaxed, undid that and relaxed again, and kept any form that was over 0.04 eV lower with no O–O or metal–metal bond. A wider search can still find lower ones. A sputtered or ALD film isn't made so, and its structure may differ.", "known_errors": "Against PySCF's r²SCAN with all electrons in 11 small molecules, the gradients at In, Ga and Zn were on average 10 to 12% too small with the usual potentials, and 2 to 4% with semicore ones, which free the next s and p shells. With either they were about 4% too small at O, and 3% too large at H. In four cells of amorphous InGaZnO₄, semicore potentials raised In's by 10%, Ga's by 9% and Zn's by 4%. No value here is corrected for that. In five defects' cells with the usual potentials, a cutoff of 600 eV or four k-points moved an element's in r²SCAN by under 1% on average. No larger cell was tried, and no second code has repeated a film.", "lab_check": "Against seven measured couplings of Zn, Ga and O in crystalline oxides and hydroxides, r²SCAN's median miss was 20%, which misses our bar of 15%, LAK's 20% and HSE06's 18%. r²SCAN's were 20 to 26% too small at three Ga, 43% at the one Zn, and up to 17% too large at three O. With semicore potentials, which we tried afterwards, its median miss was 18%. We found none at In or H, or in a film.", "series": "Quadrupole couplings: added H atoms in amorphous In–Zn oxide (In:Zn = 1:1)", "cell": {"name": "cell 5, site 148", "atoms_with_no_defect": "In36 Zn36 O90", "side_Å": 12.79, "film's_density_g/cm³": 6.32}, "charge": "−1", "hydrogen_is": "a hydroxyl", "atoms_within_4_Å_of_the_defect_or_described_below,_by_their_numbers_in_this_cell,_xyz_in_Å": "H 162: 0.00 0.00 0.00; O 151: -0.43 -0.53 0.69; O 131: 1.13 -1.75 -1.18; O 145: -1.06 0.71 -2.09; O 133: 0.99 2.37 0.15; In 13: -2.24 0.28 1.33; In 11: -0.59 -2.66 -0.14; O 148: -2.32 2.04 0.15; In 30: 1.70 2.01 -1.77; In 33: 0.16 -1.10 2.98; O 156: 2.95 -0.28 1.19; O 84: 0.80 -2.74 1.63; O 73: 0.78 0.96 3.13; In 0: 2.53 -2.26 0.33; In 3: 2.18 1.97 1.85; In 29: -1.27 -0.98 -3.21; O 83: -1.85 -1.47 2.72; O 128: -2.17 -2.41 -1.68; In 7: -0.74 3.61 -0.02; O 110: 3.37 0.73 -1.62; O 157: -3.66 -0.94 0.49; In 22: -2.81 1.97 -1.94", "about_this_form": ["In r²SCAN this form's highest filled level lies over the conduction edge or within 0.3 eV of it, so in a larger cell the band may take its electrons.", "Its H is bonded as at charge +1, and metals nearby trap the two further electrons. Except in Ga-rich films with no In, such forms nearly always lie over their site's form at +1 in HSE06, even with the Fermi level at the conduction edge."], "nuclei": [{"nucleus": "²H of atom 162", "is": "a hydroxyl's H", "neighbours_(and_how_many_O_each_metal_has)": "nearest O at 0.971 and 2.40 Å; its O has In at 2.08 Å (5 O), In at 2.29 Å (6 O), In at 2.44 Å (6 O)", "C_Q_MHz": {"r²SCAN": 0.285, "LAK": 0.285, "HSE06": 0.287}, "η": {"r²SCAN": 0.02, "LAK": 0.02, "HSE06": 0.02}}, {"nucleus": "¹⁷O of atom 151", "is": "a hydroxyl's O", "neighbours_(and_how_many_O_each_metal_has)": "In at 2.08 Å (5 O), In at 2.29 Å (6 O), In at 2.44 Å (6 O); H at 0.971 Å", "from_the_defect_Å": 0.97, "in_the_perfect_film": "In at 2.07 Å (5 O), In at 2.19 Å (5 O), In at 2.21 Å (5 O), In at 2.26 Å (6 O)", "moved_from_there_Å": 0.18, "in_the_perfect_film_in_r²SCAN": {"C_Q_MHz": -1.48, "η": 0.61}, "C_Q_MHz": {"r²SCAN": -5.76, "LAK": -5.97, "HSE06": -5.78}, "η": {"r²SCAN": 0.38, "LAK": 0.33, "HSE06": 0.41}}, {"nucleus": "¹¹⁵In of atom 30", "is": "a metal with a share of the trapped electrons", "neighbours": "O at 2.08, 2.11 and 2.28 Å; nearest metal In at 2.82 Å", "from_the_defect_Å": 3.17, "in_the_perfect_film": "O at 2.08, 2.13, 2.16, 2.16 and 2.19 Å; nearest metal In at 3.38 Å", "moved_from_there_Å": 1.95, "s_electrons_gained_in_r²SCAN": 0.23, "in_the_perfect_film_in_r²SCAN": {"C_Q_MHz": 177, "η": 0.88}, "C_Q_MHz": {"r²SCAN": 360, "LAK": 365, "HSE06": 379}, "η": {"r²SCAN": 0.81, "LAK": 0.87, "HSE06": 0.84}}], "other_atoms_within_4_Å": {"columns": "the atom (and its neighbours), its distance from the defect in Å, C_Q in MHz in the perfect film in r²SCAN, the same here in r²SCAN, LAK and HSE06, and η here in r²SCAN", "rows": ["O 131 (In2Zn, was In3Zn) 2.40 2.22 3.31 3.09 3.44 0.66", "O 145 (In3) 2.45 3.57 -3.31 -3.13 -3.56 0.63", "O 133 (In3) 2.57 6.26 4.95 4.48 5.26 0.46", "In 13 (5 O) 2.62 105 -150 -149 -158 0.06", "In 11 (6 O) 2.72 -99 -176 -174 -186 0.84", "O 148 (In4) 3.09 -2.74 2.51 2.31 2.68 0.89", "In 33 (6 O, was 5 O) 3.18 -247 -299 -298 -315 0.92", "O 156 (In3Zn) 3.20 -1.37 1.56 1.40 1.72 0.80", "O 84 (In4) 3.28 -2.39 -2.23 -2.05 -2.38 0.89", "O 73 (In3Zn) 3.37 -2.34 -2.60 -2.45 -2.75 0.44", "In 0 (6 O) 3.41 -80 -87 -86 -95 0.51", "In 3 (6 O) 3.47 99 -173 -172 -180 0.57", "In 29 (5 O) 3.59 93 -289 -288 -308 0.44", "O 83 (In4) 3.60 -3.38 3.45 3.24 3.67 0.86", "O 128 (In3Zn2, was In2Zn) 3.65 3.29 2.59 2.48 2.69 0.40", "In 7 (6 O) 3.69 -238 -202 -202 -213 0.37", "O 110 (In2Zn2) 3.81 -2.49 -3.30 -3.06 -3.47 0.41", "O 157 (In2Zn2) 3.81 2.95 3.02 2.84 3.18 0.73", "In 22 (6 O, was 5 O) 3.94 -203 118 116 124 0.25"]}, "run_times": ["r²SCAN ground state, with core levels and field gradients, in VASP, 2 runs (162 to 163 atoms): 614 to 1,143 s each on 16 vCPUs (AMD EPYC).", "LAK ground state, with core levels and field gradients, in VASP (163 atoms): 874 s on 16 vCPUs (AMD EPYC).", "HSE06 ground state, with core levels and field gradients, in VASP (163 atoms): 1,545 s on 16 vCPUs (Intel Xeon)."]}